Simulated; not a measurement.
{"formula": "CuFeIBr3", "space_group": "P1", "property": "band gap", "method": {"name": "HSE06, without phonons or spin–orbit coupling, but for the values that name the coupling", "program": "dft", "known_error": "In our tests on 44 magnetic insulators of 3d metals, HSE06 missed the measured gap, mostly an edge of absorption, by 0.7 eV on average, and was usually too wide."}, "notes": ["Whether the gap is direct is judged in the zone of the magnetic cell, which is twice as large as the crystal's primitive cell and folds its bands.", "That is with the moments along c, and is only an estimate, since a magnet's band edges may be other states in the two methods.", "The remaining notes are on the crystal's structure and ground state.", "r²SCAN binds monovalent Cu in halides too weakly against divalent Cu and the metal, by 0.3 to 0.5 eV for each Cu atom in our tests against measurement. So it makes the real CuCl, CuBr and CuI unstable, and halides with less Cu too stable.", "r²SCAN+U+rVV10 can choose the wrong magnetic order, or give one to a crystal that really has none."], "values": {"band_gap_eV": 1.98, "gap_type": "indirect, but nearly direct", "least_direct_gap_eV": 2.0, "band_gap_with_spin_orbit_eV": 1.92, "sizes_of_the_largest_moments_within_atomic_spheres_μB": {"Fe": 3.88, "Br": 0.12, "I": 0.12}}, "structure": {"cell": {"a": 5.706, "b": 5.759, "c": 6.714, "alpha": 114, "beta": 114.86, "gamma": 90.42}, "sites": [["Cu", "1a", 0, 0, 0], ["Fe", "1a", 0.7373, 0.2306, 0.488], ["I", "1a", 0.1374, 0.6139, 0.7467], ["Br", "1a", 0.379, 0.362, 0.2443], ["Br", "1a", 0.625, 0.1221, 0.7471], ["Br", "1a", 0.8666, 0.8759, 0.2482]], "relaxed_in": "r²SCAN+U+rVV10 (U = 2.5 eV on Fe)", "starting_structure": "a calculated one from the Open Quantum Materials Database"}, "ground_state": {"method": "r²SCAN+U+rVV10", "program": "dft", "energy_above_hull_meV_per_atom": 91, "band_gap_eV": 1.01, "band_gap_with_spin_orbit_eV": 0.95, "magnetic_order": "antiferromagnetic"}, "notes_on_the_results": {"notes": ["The gap with spin–orbit coupling is HSE06's, less the 0.06 eV that the coupling takes from the gap in r²SCAN+U+rVV10 on this structure."]}, "run_times": {"this_property": ["HSE06 single point with band energies (12 atoms, 18 k-points, bands at 8 k-points, spin-polarised): 70 s on 16 vCPUs (Intel Xeon)."]}}